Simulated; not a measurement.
{"formula": "MgCuAl", "space_group": "Fmmm", "property": "optical response and colour of a metal", "method": {"name": "r²SCAN", "program": "dft", "known_error": "In our tests on 21 metals, its reflectance near 633 nm missed the measured one by 4 percentage points in the median, but by 19 to 28 in copper, TiN and AuAl₂, and in an earlier test by 38 in VN."}, "notes": ["The spectrum is that of independent particles, without local fields or spin–orbit coupling. The free electrons' damping isn't calculated, but taken as 0.1 eV. The transitions between bands are smeared by 0.1 eV, and their lifetimes, which would smooth peaks and dips, are left out.", "A reflectance is a flat surface's at normal incidence, and the colour is that of its mirror reflection in daylight. They and ε are means over polarisations. The film is free-standing and has that mean ε, and the sunlight is AM1.5G. The sphere is far smaller than the wavelength, and a value for a range is a mean over photon energy. The dip is the lowest clear local minimum from 390 to 750 nm, and its place is only rough.", "r²SCAN puts the filled d bands of Cu too high, so any transitions from them begin too low, in a true metal by some tenths of an eV.", "The lowest plasmon is taken as the first energy at which ε₁ rises through zero with an ε₂ under 2, or under 5 if that zero is sharp. The strongest peak of energy loss can lie far higher. Over 8 eV ε₁ often grazes zero, so the plasmon can be many eV wide, and another zero could have counted. Its energy hasn't been tested against measurement."], "values": {"unscreened_plasma_energy_of_free_electrons_eV": 6.73, "least_unscreened_plasma_energy_over_polarisations_eV": 5.6, "polarisation_of_plasmon_and_onset": "along c", "lowest_plasmon_eV": 14.05, "interband_onset_eV": null, "reflectance_percent": {"450 nm": 74, "550 nm": 74, "633 nm": 71, "650 nm": 70}, "permittivity_at_633_nm": {"ε1": -15, "ε2": 30}, "dip_in_reflectance": {"wavelength_nm": 660, "reflectance_percent": 70}, "interband_ε2": {"0.5 eV": 67, "0.75 eV": 74, "1 eV": 50, "1.25 eV": 38, "1.5 eV": 31, "2 eV": 29, "3 eV": 12, "5 eV": 3.8}, "plasmonic_quality_−ε1/ε2_at_633_nm": 0.5, "colour_CIELAB": {"L*": 88, "a*": 0, "b*": 0, "C*": 0}, "sunlight_absorbed_by_an_opaque_piece_percent": 25, "daylight_through_a_10_nm_film_percent": 15, "width_of_hyperbolic_range_eV": 0.0, "absorption_of_a_small_sphere_in_water_um2_per_um3": {"400 to 700 nm": 9.7, "700 to 1350 nm": 3.0}, "mean_interband_ε2_from_800_to_2500_nm": 53}, "structure": {"cell": {"a": 4.948, "b": 8.373, "c": 9.098}, "sites": [["Mg", "8h", 0, 0.1685, 0], ["Cu", "8f", 0.25, 0.25, 0.25], ["Al", "8i", 0, 0, 0.339]], "relaxed_in": "r²SCAN", "starting_structure": "a calculated one from the Alexandria database"}, "ground_state": {"method": "r²SCAN", "program": "dft", "energy_above_hull_meV_per_atom": 68, "magnetic_order": "none"}, "notes_on_the_results": {"notes": ["The free electrons' plasma energy is 6.73 eV (5.6 along a, 7.1 along b and 7.3 along c). The plasmon is given for light polarised along c, where the crystal conducts best. With the transitions between bands, the lowest plasmon lies at 14.05 eV, where that polarisation's ε₁ rises through zero and ε₂, with the free electrons' part, is 0.48.", "Up to 8 eV, the mean ε₂ of the transitions between bands has a local peak of 88 at 0.6 eV. For light polarised along c, the ε₂ of the transitions between bands is already over 1 at 0.3 eV, the lowest energy that is looked at, so no onset is given. A clear window, in which it stays under 1 just above the plasmon, is looked for only where the plasmon lies under 5 eV.", "At 633 nm, depending on the polarisation, it reflects 67% along a, 73% along b and 72% along c, a contrast of 7 points by the unrounded values.", "The absorption of a small sphere of it in water has no strong, clear peak between 0.5 and 5 eV, but rises to 112 μm² per μm³ by 5 eV. The sphere's plasmon needs ε₁ near −3.5 and a small ε₂.", "The remaining notes are on the crystal's structure and ground state.", "The crystal lies 68 meV per atom above another structure of this formula, one from our own calculations in space group Cmcm."]}, "run_times": {"this_property": ["r²SCAN single point with independent-particle optics (6 atoms, 9×9×9 k-mesh, 63 bands, k·p interpolation between the k-points): 84 s on 4 vCPUs (Intel Xeon)."]}}